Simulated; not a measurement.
{"formula": "Cs2CuNbSe4", "space_group": "Fddd", "property": "relaxed structure and ground state", "method": {"name": "PBE0", "program": "dft", "in_general": "The crystal is relaxed with density functional theory in a plane-wave PAW code, using PBE0, a hybrid functional with a quarter of exact exchange, with spin. DFT starts from a learned potential's guess (PET-MAD or PET-OMat) where that lies near the starting structure, and from the starting structure too where the guess goes far. A few collinear magnetic orders are tried wherever a moment survives, and the relaxation keeps the starting symmetry unless such an order lowers it. All this is at 0 K, for perfectly ordered crystals, without zero-point energy, spin–orbit coupling, a Hubbard U or long-range dispersion forces. Here r²SCAN relaxes each crystal first and searches its magnetic orders. PBE0 then relaxes it again on a coarser k-mesh, and its energy is corrected to the usual mesh by the change that r²SCAN shows between the two. In HSE06, where we tested it, that leaves an error of about 2 meV per atom in an insulator, and up to 20 in a metal. Where both functionals give a crystal no moments and a gap of over 0.15 eV, and r²SCAN shows that the coarser mesh displaces its structure, that is corrected in the same way.", "caveats": ["Here k is in the reciprocal axes of the conventional cell. PBE0 is meant for wide gaps. In our tests, those that it put under 5 eV were 0.5 eV too wide on average, though ZnO's and AgCl's were a little too narrow."]}, "values": {"volume_Å3_per_atom": 35.05, "density_g_per_cm3": 4.37, "formation_energy_eV_per_atom": -1.153, "band_gap_eV": 3.32, "least_direct_gap_eV": 3.63, "magnetic_order": "none"}, "structure": {"origin_choice": 2, "cell": {"a": 5.82, "b": 14.878, "c": 25.905}, "sites": [["Cs", "16g", 0.125, 0.125, 0.4473], ["Cu", "8a", 0.125, 0.125, 0.125], ["Nb", "8b", 0.125, 0.125, 0.625], ["Se", "32h", 0.116, 0.2816, 0.9279]], "relaxed_in": "PBE0", "starting_structure": "a measured one from the Crystallography Open Database", "before_relaxation": {"space_group": "Fddd", "origin_choice": 2, "cell": {"a": 5.804, "b": 14.486, "c": 25.418}, "sites": [["Cs", "16g", 0.125, 0.125, 0.4469], ["Cu", "8a", 0.125, 0.125, 0.125], ["Nb", "8b", 0.125, 0.125, 0.625], ["Se", "32h", 0.1181, 0.2796, 0.9292]]}}, "measured": ["Measured at 293 K: a = 5.804 Å, b = 14.486 Å and c = 25.418 Å (Rumpf et al., European Journal of Solid State and Inorganic Chemistry 34, 1187, 1997; COD 4030903). The relaxed volume is 5.0% larger. In the measured cell, the relaxed fractional coordinates put every atom within 0.05 Å of its measured place."], "notes_on_the_results": {"notes": ["Relaxed Cs₂CuNbSe₄: space group Fddd, 16 atoms in the primitive cell, 35.05 Å³ per atom, 4.37 g/cm³", "Neighbours: Cs has 8 Se at 3.72 to 3.99 Å. Cu has 4 Se at 2.47 Å and 2 Nb at 2.91 Å [CuSe₄ tetrahedron, angles 105 to 113°]. Nb has 4 Se at 2.40 Å and 2 Cu at 2.91 Å [NbSe₄ tetrahedron]. Se has 1 Nb at 2.40 Å, 1 Cu at 2.47 Å (Nb–Se–Cu 73°) and 4 Cs at 3.72 to 3.99 Å.", "Formation energy: −1.153 eV per atom, from bcc Cs (space group Im-3m), fcc Cu (space group Fm-3m), bcc Nb (space group Im-3m) and trigonal Se (space group P3_121).", "Magnetism: no moments.", "r²SCAN had relaxed the crystal to 34.46 Å³ per atom.", "Band gap (PBE0): 3.32 eV, indirect, from a point near k = (0.52, 0.12, 0.93) to Γ. The least direct gap is 3.63 eV, at a point near k = (0.47, 0, 0). On this structure r²SCAN's gap is 1.94 eV, and its least direct gap is 2.23 eV. Here k is in the reciprocal axes of the conventional cell. PBE0 is meant for wide gaps. In our tests, those that it put under 5 eV were 0.5 eV too wide on average, though ZnO's and AgCl's were a little too narrow."]}, "run_times": {"this_calculation": ["r²SCAN single point, 4 runs (16 atoms): from 9 s (15 k-points) to 25 s (80 k-points) on 4 vCPUs (AMD EPYC), summing to 77 s.", "r²SCAN relaxation (16 atoms, 20 k-points, 5 steps): 24 s on 4 vCPUs (AMD EPYC).", "PBE0 relaxation (16 atoms, 15 k-points, 4 steps): 81 s on 16 vCPUs (AMD EPYC).", "r²SCAN single point with band energies, 3 runs (16 atoms, 20 k-points): from 9 s (bands at 30 k-points) to 19 s (bands at 45 k-points) on 16 vCPUs (AMD EPYC), summing to 41 s.", "PBE0 single point with band energies (16 atoms, 24 k-points, bands at 3 k-points): 43 s on 32 vCPUs (AMD EPYC).", "Together these used 62 vCPU-minutes."]}}